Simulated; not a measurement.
{"formula": "NiSb(PO4)2", "space_group": "P2_1/m", "property": "electric field gradients and quadrupole couplings", "method": {"name": "r²SCAN+U (U = 2.4 eV on Ni)", "program": "our DFT code", "known_error": "In our tests on 74 crystals, none a known magnet or with a U, 83 quadrupole couplings lay typically 10% from the measured ones, but small ones can be far off, and in four salts with nearly degenerate d orbitals Fe's Mössbauer splittings were mostly 1.6 to 3 times too large."}, "notes": ["The gradients are for atoms at rest. Vzz is the tensor's principal value of largest size. A coupling is the size of eQVzz/h, for the isotope's tabulated quadrupole moment Q (Stone, IAEA, INDC(NDS)-0833, 2021). A site's number counts its element's sites in the structure's order.", "Spin–orbit coupling is left out, which can move the gradients at and beside Sb. In our tests it moved some heavy elements' by next to nothing, and Bi's in Bi₂Se₃ by over half.", "The gradient at Ni is less sure than the known error says. In our repeats of gradients over 0.3 × 10²¹ V/m² that passed our other checks, our DFT code's and VASP's sizes differed by over a quarter at 17 of 48 sites of Ni and 12 of 44 of Ir, against 4% of all others.", "The gradients are those of the magnetic state, whose order, uneven filling of the orbitals or slight distortion can give a site a gradient or an asymmetry that the structure's symmetry forbids. Where it makes a site's atoms differ, the largest is given. An NQR line leaves out the hyperfine field of that order, which would split it.", "The remaining notes are on the crystal's structure and ground state.", "In our tests on oxides of divalent Mn or Ni, the gap in r²SCAN with a U was mostly too narrow, by up to 1.8 eV.", "r²SCAN+U can choose the wrong magnetic order, or give one to a crystal that really has none."], "caution": "Some of these results are doubtful; see the notes after them.", "structure": {"cell": {"a": 4.794, "b": 6.113, "c": 9.815, "beta": 93.14}, "sites": [["Ni", "2e", 0.0892, 0.25, 0.2261], ["Sb", "2e", 0.4214, 0.25, 0.714], ["P", "2e", 0.6506, 0.25, 0.4112], ["P", "2e", 0.8763, 0.25, 0.9106], ["O", "2e", 0.1883, 0.25, 0.882], ["O", "2e", 0.3372, 0.25, 0.392], ["O", "2e", 0.7348, 0.25, 0.5646], ["O", "2e", 0.8418, 0.25, 0.0607], ["O", "4f", 0.282, 0.5552, 0.1668], ["O", "4f", 0.209, 0.5553, 0.6627]], "relaxed_in": "r²SCAN+U (U = 2.4 eV on Ni)", "starting_structure": "a calculated one from the Materials Project"}, "values": {"sites": {"Ni": {"Vzz_1e21_V_per_m2": -9.82, "asymmetry": 0.04, "isotope": "61Ni", "quadrupole_coupling_size_MHz": 38.5, "highest_NQR_line_MHz": 19.2}, "Sb": {"Vzz_1e21_V_per_m2": -4.67, "asymmetry": 0.07, "Vzz_axis": "at 20° to its shortest bond (to O)", "isotope": "121Sb", "quadrupole_coupling_size_MHz": 61.3, "highest_NQR_line_MHz": 18.4}, "P1": {"Vzz_1e21_V_per_m2": 2.43, "asymmetry": 0.86}, "P2": {"Vzz_1e21_V_per_m2": -3.86, "asymmetry": 0.46}, "O1": {"Vzz_1e21_V_per_m2": 11.7, "asymmetry": 0.38, "isotope": "17O", "quadrupole_coupling_size_MHz": 7.25, "highest_NQR_line_MHz": 2.12}, "O2": {"Vzz_1e21_V_per_m2": 8.74, "asymmetry": 0.24, "isotope": "17O", "quadrupole_coupling_size_MHz": 5.41, "highest_NQR_line_MHz": 1.61}, "O3": {"Vzz_1e21_V_per_m2": 9.77, "asymmetry": 0.69, "isotope": "17O", "quadrupole_coupling_size_MHz": 6.05, "highest_NQR_line_MHz": 1.69}, "O4": {"Vzz_1e21_V_per_m2": 9.62, "asymmetry": 0.13, "isotope": "17O", "quadrupole_coupling_size_MHz": 5.96, "highest_NQR_line_MHz": 1.78}, "O5": {"Vzz_1e21_V_per_m2": -9.97, "asymmetry": 0.66, "isotope": "17O", "quadrupole_coupling_size_MHz": 6.17, "highest_NQR_line_MHz": 1.73}, "O6": {"Vzz_1e21_V_per_m2": -10.2, "asymmetry": 0.76, "isotope": "17O", "quadrupole_coupling_size_MHz": 6.34, "highest_NQR_line_MHz": 1.74}}}, "ground_state": {"method": "r²SCAN+U", "program": "our DFT code", "energy_above_hull_meV_per_atom": 118, "magnetic_order": "antiferromagnetic"}, "notes_on_the_results": {"notes": ["By Löwdin's projections, Sb's p orbital along the axis of Vzz holds 0.55 electrons, and the two across it 0.53 each on average. These counts move charge from anions to cations, so they compare only between sites with like neighbours, and to about 0.03 electron. In our tests an imbalance of under 0.2 electron followed the gradient poorly.", "Where the asymmetry is near 1, Vzz's sign and axis say little.", "The remaining notes are on the crystal's structure and ground state.", "In its magnetic order, a distortion strains the crystal by up to 0.2% and shifts atoms by up to 0.03 Å, which is averaged out in the structure that is given.", "The electrons with a U may settle in several states, and this is the lowest that a search found in this cell."]}, "run_times": {"this_property": ["Our DFT code, r²SCAN+U single point with electric field gradients (48 atoms, 64 k-points, spin-polarised): 2.3 min on 16 vCPUs (AMD EPYC).", "Our DFT code, r²SCAN+U single point (48 atoms, 64 k-points, spin-polarised): 2.8 min on 16 vCPUs (AMD EPYC).", "Together these used 82 vCPU-minutes."]}}